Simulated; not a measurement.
{"formula": "Li2NiGaO4", "space_group": "P2/m", "property": "effective masses", "method": {"name": "r²SCAN+U without spin–orbit coupling or phonons, as the bare bands' conductivity masses, averaged over each edge's carriers at 300 K", "program": "The DFT code and BoltzTraP2 26.3.1", "known_error": "We have no test on magnets, whose masses depend strongly on the functional and the U."}, "notes": ["A carrier's mass is the harmonic mean over directions.", "The distance to the next band is the least at one k-point, among the states within 0.1 eV of the edge.", "A density-of-states mass is that of one band with both spins which would hold as many carriers.", "The moments are held in their order, which a real crystal may have lost at 300 K. Another order, even of nearly the same energy, can halve or double a heavy mass.", "These masses can depend strongly on the U, and with the same U two codes differed by a quarter in one of our tests. Real carriers in such a crystal may hop as small polarons, which are left out.", "Coordinates of k are in the reciprocal axes of the conventional cell.", "The remaining notes are on the crystal's structure and ground state.", "In our tests on oxides, the gap in r²SCAN with a U missed measured ones by 0.5 eV on average, and was about as often too wide as too narrow.", "r²SCAN+U can choose the wrong magnetic order, or give one to a crystal that really has none."], "caution": "Some of these results are doubtful; see the notes after them.", "values": {"electron_mass_mₑ": 2.6, "electron_masses_by_direction_mₑ": {"at 3° from [101]": 1.7, "at 2° from [10−1]": 3.4, "along b": 3.5}, "electron_density_of_states_mass_mₑ": 3.5, "effective_density_of_conduction_states_at_300_K_per_cm3": 1.6e+20, "conduction_bottom_at": "near k = (0.49, 0.32, 0.01)", "distance_to_the_next_conduction_band_of_its_spin_eV": "over 5", "distance_to_the_conduction_bottom_of_the_other_spin_eV": 1.7, "hole_mass_mₑ": 1.3, "hole_masses_by_direction_mₑ": {"at 19° from a": 0.68, "along b": 2.3, "at 19° from the normal to the ab plane": 2.7}, "hole_density_of_states_mass_mₑ": 1.2, "effective_density_of_valence_states_at_300_K_per_cm3": 3.1e+19, "valence_top_at": "Γ", "distance_to_the_next_valence_band_of_its_spin_eV": 0.62, "distance_to_the_valence_top_of_the_other_spin_eV": 0.61}, "structure": {"cell": {"a": 5.09, "b": 2.835, "c": 5.112, "beta": 111.09}, "sites": [["Li", "1a", 0, 0, 0], ["Li", "1e", 0.5, 0.5, 0], ["Ni", "1f", 0, 0.5, 0.5], ["Ga", "1g", 0.5, 0, 0.5], ["O", "2m", 0.2304, 0, 0.7137], ["O", "2n", 0.2687, 0.5, 0.2638]], "relaxed_in": "r²SCAN+U (U = 2.4 eV on Ni)", "starting_structure": "a calculated one from the Alexandria database"}, "ground_state": {"method": "r²SCAN+U", "program": "dft", "energy_above_hull_meV_per_atom": 35, "magnetic_order": "ferromagnetic"}, "notes_on_the_results": {"notes": ["Electrons, whose edge lies at a point near k = (0.49, 0.32, 0.01): 1.69 mₑ at 3° from [101], 3.40 at 2° from [10−1] and 3.52 along b, with a harmonic mean of 2.56. Their density-of-states mass, that of one band with both spins which would hold as many carriers as all their valleys do, is 3.48 mₑ. At the edge's own wavevector, the next band of its spin lies 7.39 eV higher. Among the states within 0.1 eV of the edge, that vertical distance falls to about 6.40 eV. The other spin's edge lies about 1.70 eV higher.", "The gap of these bands, 0.24 eV, is well under HSE06's, 1.81, but HSE06 can overstate the gaps of such compounds, so either may be the nearer.", "The real crystal may be a metal, without these band edges."]}, "run_times": {"this_property": ["r²SCAN+U single point with band energies, 6 runs (8 atoms, 560 k-points, spin-polarised): from 8 s (bands at 1 k-point) to 20 s (bands at 320 k-points) on 16 vCPUs (Intel Xeon), summing to 80 s.", "BoltzTraP2, band interpolation and Boltzmann transport (8 atoms, 2 bands, 747 irreducible k-points): 19 s on 4 vCPUs (AMD EPYC).", "Together these used 23 vCPU-minutes."]}}